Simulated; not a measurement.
{"formula": "Cs2NiP2S6", "space_group": "P2_1/c", "property": "electric field gradients and quadrupole couplings", "method": {"name": "r²SCAN+rVV10", "program": "our DFT code", "known_error": "In our tests on 74 crystals, none a known magnet or with a U, 83 quadrupole couplings lay typically 10% from the measured ones, but small ones can be far off, and in four salts with nearly degenerate d orbitals Fe's Mössbauer splittings were mostly 1.6 to 3 times too large."}, "notes": ["The gradients are for atoms at rest. Vzz is the tensor's principal value of largest size. A coupling is the size of eQVzz/h, for the isotope's tabulated quadrupole moment Q (Stone, IAEA, INDC(NDS)-0833, 2021). A site's number counts its element's sites in the structure's order.", "The gradient at Ni is less sure than the known error says. In our repeats of gradients over 0.3 × 10²¹ V/m² that passed our other checks, our DFT code's and VASP's sizes differed by over a quarter at 17 of 48 sites of Ni and 12 of 44 of Ir, against 4% of all others.", "The gradients are those of the magnetic state, whose order, uneven filling of the orbitals or slight distortion can give a site a gradient or an asymmetry that the structure's symmetry forbids. Where it makes a site's atoms differ, the largest is given. An NQR line leaves out the hyperfine field of that order, which would split it.", "The remaining notes are on the crystal's structure and ground state.", "Without a U, the gap in r²SCAN+rVV10 of a compound with moments on an open d shell can be several times too narrow.", "r²SCAN+rVV10 can choose the wrong magnetic order, or give one to a crystal that really has none."], "structure": {"cell": {"a": 5.913, "b": 12.642, "c": 9.361, "beta": 125.67}, "sites": [["Cs", "4e", 0.2935, 0.1722, 0.5298], ["Ni", "2a", 0, 0, 0], ["P", "4e", 0.3306, 0.539, 0.3783], ["S", "4e", 0.0196, 0.0689, 0.7619], ["S", "4e", 0.2068, 0.658, 0.4628], ["S", "4e", 0.4827, 0.0757, 0.2386]], "relaxed_in": "r²SCAN+rVV10", "starting_structure": "a measured one from the Crystallography Open Database"}, "values": {"sites": {"Cs": {"Vzz_1e21_V_per_m2": 4.68, "asymmetry": 0.73, "isotope": "133Cs", "quadrupole_coupling_size_MHz": 0.388, "highest_NQR_line_MHz": 0.079}, "Ni": {"Vzz_1e21_V_per_m2": 3.22, "asymmetry": 0.37, "isotope": "61Ni", "quadrupole_coupling_size_MHz": 12.6, "highest_NQR_line_MHz": 6.45}, "P": {"Vzz_1e21_V_per_m2": -1.53, "asymmetry": 0.51}, "S1": {"Vzz_1e21_V_per_m2": 16.3, "asymmetry": 0.53, "Vzz_axis": "towards a neighbouring P", "isotope": "33S", "quadrupole_coupling_size_MHz": 27.4, "highest_NQR_line_MHz": 14.3}, "S2": {"Vzz_1e21_V_per_m2": 16.3, "asymmetry": 0.53, "Vzz_axis": "towards a neighbouring P", "isotope": "33S", "quadrupole_coupling_size_MHz": 27.3, "highest_NQR_line_MHz": 14.3}, "S3": {"Vzz_1e21_V_per_m2": 16.9, "asymmetry": 0.52, "Vzz_axis": "towards a neighbouring P", "isotope": "33S", "quadrupole_coupling_size_MHz": 28.4, "highest_NQR_line_MHz": 14.8}}}, "ground_state": {"method": "r²SCAN+rVV10", "program": "our DFT code", "energy_above_hull_meV_per_atom": 0, "magnetic_order": "antiferromagnetic"}, "notes_on_the_results": {"notes": ["By Löwdin's projections, S1's p orbital along the axis of Vzz holds 1.20 electrons, and the two across it 1.69 each on average; S2's p orbital along the axis of Vzz holds 1.20 electrons, and the two across it 1.70 each on average; S3's p orbital along the axis of Vzz holds 1.19 electrons, and the two across it 1.70 each on average. These counts move charge from anions to cations, so they compare only between sites with like neighbours, and to about 0.03 electron. In our tests such counts followed large changes of a gradient, but not always those of about 10%."]}, "run_times": {"this_property": ["Our DFT code, r²SCAN+rVV10 single point with electric field gradients (44 atoms, 40 k-points, spin-polarised): 84 s on 16 vCPUs (AMD EPYC).", "Our DFT code, r²SCAN+rVV10 single point (44 atoms, 40 k-points, spin-polarised): 2.2 min on 16 vCPUs (AMD EPYC).", "Together these used 57 vCPU-minutes."]}}